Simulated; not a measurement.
{"formula": "RbYP4O12", "space_group": "P2_1/c", "property": "band gap", "method": {"name": "HSE06, without phonons or spin–orbit coupling, but for the values that name the coupling", "program": "dft"}, "notes": ["HSE06's band edges were sought on its k-mesh, at points where the ground state's bands lie at or near their edges, and where its own levels pointed to a narrower gap. So a place that symmetry doesn't fix is usually taken from those bands, and is only rough.", "Coordinates of k are in the reciprocal axes of the conventional cell."], "structure": {"cell": {"a": 10.301, "b": 8.882, "c": 12.766, "beta": 124.44}, "sites": [["Rb", "4e", 0.2361, 0.0647, 0.0431], ["Y", "4e", 0.3159, 0.7276, 0.8171], ["P", "4e", 0.0248, 0.0247, 0.2784], ["P", "4e", 0.1984, 0.6096, 0.0235], ["P", "4e", 0.3248, 0.1715, 0.3655], ["P", "4e", 0.3884, 0.093, 0.7416], ["O", "4e", 0.0376, 0.5483, 0.8995], ["O", "4e", 0.0713, 0.586, 0.7172], ["O", "4e", 0.134, 0.5934, 0.3029], ["O", "4e", 0.1547, 0.1564, 0.3425], ["O", "4e", 0.1626, 0.7118, 0.0966], ["O", "4e", 0.2669, 0.0483, 0.5963], ["O", "4e", 0.2782, 0.2089, 0.7546], ["O", "4e", 0.2987, 0.6669, 0.9828], ["O", "4e", 0.3695, 0.0289, 0.3326], ["O", "4e", 0.4247, 0.5402, 0.3245], ["O", "4e", 0.4289, 0.2429, 0.4921], ["O", "4e", 0.4784, 0.6787, 0.7438]], "relaxed_in": "r²SCAN", "starting_structure": "a calculated one from the Materials Project"}, "values": {"band_gap_eV": 7.58, "gap_type": "indirect, but nearly direct", "valence_top_at": "near k = (0.2, 0.22, −0.57)", "conduction_bottom_at": "Γ", "least_direct_gap_eV": 7.59, "least_direct_gap_at": "Γ", "band_gap_with_spin_orbit_eV": 7.58}, "ground_state": {"method": "r²SCAN", "program": "dft", "energy_above_hull_meV_per_atom": 0, "band_gap_eV": 6.44, "magnetic_order": "none"}, "notes_on_the_results": {"notes": ["Spin–orbit coupling doesn't change the gap in r²SCAN on this structure, and so is taken not to change HSE06's."], "on_the_method": {"known_error": "In our tests on 19 crystals other than halides to which it gave over 6 eV, HSE06 missed the measured gap, mostly an edge of absorption, by 0.65 eV on average, and was usually too narrow."}}, "run_times": {"this_property": ["HSE06 single point with band energies (72 atoms, 8 k-points, bands at 5 k-points): 2.8 min on 32 vCPUs (Intel Xeon).", "r²SCAN+SOC single point with band energies (72 atoms, 18 k-points, with a search for the band edges over many further k-points): 2.2 min on 16 vCPUs (Intel Xeon).", "Together these used 2.1 vCPU-hours.", "Of these, the runs added for a study of the band edges with spin–orbit coupling (methods run: r²SCAN+SOC) used 36 vCPU-minutes.", "A calculation may also rest on runs that weren't added for it."]}}